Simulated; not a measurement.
{"formula": "Sc6SbAs2Te3", "space_group": "C2/m", "property": "orbital make-up of the electronic states", "method": {"name": "r²SCAN, with Löwdin's projections of the states", "program": "our DFT code", "known_error": "In our tests on 61 crystals, our DFT code and VASP agreed within 0.05 eV on a centre and 1 point on a share nine times in ten, but another choice of orbitals often changes a share by 10 to 60% of itself, and typically moves a centre by 0.1 eV, or by 0.3 for an early metal's d and 0.7 for a metal's p."}, "notes": ["Our DFT code projects the states on free atoms' orbitals, made orthogonal by Löwdin's method, and our own script averages over energy, so counts and shares are approximate.", "A shell's centre is the mean energy of the middle 80% of its filled states, over all its element's atoms, and its marks are the means around their 10% and 90% points. Its count includes its share of the bonds, so a formally empty shell has one too.", "Energies are from the Fermi level, and states are counted down to −17 eV. A shell may have gaps between its marks, so its centre is a mean and needn't be a level. Weight in a distant band can pull a mark far out, and the centre too.", "Densities of states are of both spins, and are converged to about 5%, except beside narrow peaks and in dips. Those at the Fermi level are averaged over about 0.1 eV, so beside a steep edge they take in its tail.", "The rest of the states lies in shells that aren't named, such as most elements' outer s, or in no orbital, as between the atoms. Most metals' empty p shells aren't projected on, so their neighbours' counts and shares take in part of that weight.", "The d shell of Sc is wide enough to take in part of the neighbours' states, so its weight in the filled states and at the Fermi level can be too high.", "These states are calculated without spin–orbit coupling, which would split Sb 5p and Te 5p."], "values": {"filled_shells": {"Sc 3d": {"electrons_per_atom": 1.9, "centre_eV": -2.82, "lower_mark_eV": null, "upper_mark_eV": -0.3}, "Sb 5s": {"electrons_per_atom": 1.6, "centre_eV": -10.02, "lower_mark_eV": -10.3, "upper_mark_eV": -8.7}, "Sb 5p": {"electrons_per_atom": 4.0, "centre_eV": -3.05, "lower_mark_eV": -5.1, "upper_mark_eV": -1.9}, "As 4s": {"electrons_per_atom": 1.6, "centre_eV": -11.59, "lower_mark_eV": -11.9, "upper_mark_eV": -10.9}, "As 4p": {"electrons_per_atom": 4.1, "centre_eV": -3.51, "lower_mark_eV": -5.1, "upper_mark_eV": -2.5}, "Te 5s": {"electrons_per_atom": 1.7, "centre_eV": -12.4, "lower_mark_eV": -13.0, "upper_mark_eV": -11.3}, "Te 5p": {"electrons_per_atom": 4.7, "centre_eV": -4.02, "lower_mark_eV": -5.5, "upper_mark_eV": -2.5}}, "states_at_the_fermi_level_per_eV_per_atom": 0.41, "mean_states_per_eV_per_atom_in_ranges_from_the_fermi_level": {"−1.5 to 0 eV": 0.19, "−0.3 to 0 eV": 0.44, "0 to 0.3 eV": 0.42, "0 to 1.5 eV": 1.09}, "shares_at_the_fermi_level_percent": {"Sc 3d": 87, "Te 5p": 4, "Sb 5p": 1, "As 4p": 1, "the rest": 6}, "states_at_the_fermi_level_per_eV_per_atom_of_its_element": {"Sc 3d": 0.71, "Sb 5s": 0.005, "Sb 5p": 0.073, "As 4s": 0.003, "As 4p": 0.034, "Te 5s": 0.003, "Te 5p": 0.062}}, "structure": {"cell": {"a": 17.829, "b": 4.036, "c": 8.201, "beta": 104.12}, "sites": [["Sc", "4i", 0.1685, 0, 0.1172], ["Sc", "4i", 0.1766, 0, 0.5661], ["Sc", "4i", 0.487, 0, 0.7483], ["Sb", "2a", 0, 0, 0], ["As", "4i", 0.3319, 0, 0.6623], ["Te", "2c", 0, 0, 0.5], ["Te", "4i", 0.3367, 0, 0.1654]], "relaxed_in": "r²SCAN", "starting_structure": "a calculated one from the Alexandria database"}, "ground_state": {"method": "r²SCAN", "program": "our DFT code", "energy_above_hull_meV_per_atom": 41, "magnetic_order": "none"}, "notes_on_the_results": {"notes": ["Part of Sc 3d lies far down, among the s bands, which pull its lower mark down to −7.3 eV, so that isn't given as a value.", "Within 1.5 eV of the Fermi level the density of states, per eV and atom and averaged over about 0.1 eV, is highest (2.50) at the upper end of that range. Within 1.5 eV of the Fermi level it is lowest (0.047) at −1.15 eV."]}, "run_times": {"this_property": ["Our DFT code, r²SCAN single point with density of states (12 atoms, 405 k-points, 2,601-point k-mesh for the density of states): 1.7 min on 16 vCPUs (AMD EPYC)."]}}